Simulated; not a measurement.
{"formula": "MnRhAu2", "space_group": "P4/mmm", "property": "altermagnetism and spin splitting", "method": {"name": "r²SCAN", "program": "dft", "known_error": "Its classing of a given order agreed with a second analysis for all 137 antiferromagnets in our tests, so it is as sure as the calculated order and structure."}, "notes": ["The values leave out spin–orbit coupling.", "The remaining notes are on the crystal's structure and ground state.", "r²SCAN can give a metal moments that are too large, or that the real one lacks, and can choose the wrong order."], "values": {"is_altermagnet": false, "largest_spin_moment_within_a_sphere_μB": 4.25}, "structure": {"cell": {"a": 3.961, "c": 4.024}, "sites": [["Mn", "1a", 0, 0, 0], ["Rh", "1c", 0.5, 0.5, 0], ["Au", "2e", 0, 0.5, 0.5]], "relaxed_in": "r²SCAN", "starting_structure": "a calculated one from the Alexandria database"}, "ground_state": {"method": "r²SCAN", "program": "dft", "energy_above_hull_meV_per_atom": 13, "magnetic_order": "antiferromagnetic"}, "notes_on_the_results": {"notes": ["In the calculated order, spins are parallel out to 3.96 Å, and opposed in all of the Mn–Mn pairs at 4.02 Å and in none at 5.60 Å. The real crystal's pattern can be another.", "It isn't an altermagnet, since a translation takes one spin's atoms to the other's, which makes the two spins' bands the same at every k-point. None of the orders that were searched is one."]}}